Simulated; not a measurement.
{"formula": "ScPt2In", "space_group": "Fm-3m", "property": "pair of antisites", "of": {"defect": "In and Sc on each other's sites", "charge": 0}, "method": {"name": "r²SCAN supercell, relaxed in a fixed cell", "program": "dft", "known_error": "It wasn't checked against measurement; in our tests larger cells changed it by up to 0.52 eV, and may change it by more where the two atoms aren't neighbours or leave their sites."}, "notes": ["Two nearby atoms of unlike elements, from among In, Pt and Sc, were exchanged in a supercell of 48 atoms that repeats every 9.3 Å, and all atoms were relaxed in the fixed cell.", "The values leave out spin–orbit coupling.", "The remaining notes are on the crystal's structure and ground state.", "A real form can lie above another if it is made at high pressure or temperature. DFT can also misrank two forms, as r²SCAN puts rutile above anatase, and hcp Co above bcc."], "structure": {"cell": {"a": 6.547}, "sites": [["Sc", "4a", 0, 0, 0], ["Pt", "8c", 0.25, 0.25, 0.25], ["In", "4b", 0.5, 0.5, 0.5]], "relaxed_in": "r²SCAN", "starting_structure": "a calculated one from the Materials Project"}, "values": {"energy_to_exchange_two_nearby_atoms_eV": 0.67}, "ground_state": {"method": "r²SCAN", "program": "dft", "energy_above_hull_meV_per_atom": 12, "magnetic_order": "none"}, "notes_on_the_results": {"notes": ["The cheapest pair is In–Sc (3.27 Å), whose exchange takes 0.67 eV.", "The mean distance to the atoms that were nearest to each site goes from 2.84 to 2.75 Å with Sc on In's site (8 Pt) and from 2.84 to 2.82 Å with In on Sc's site (8 Pt).", "The final run's finer k-points raised the swap's energy by 0.10 eV, which is included. The swap is set against the supercell relaxed without it, which lies 0.16 eV under the undistorted crystal. One Pt lies 5.4 Å away, about as far as the supercell reaches, yet its bond to one Pt, which is 5.4 Å from the defect, goes from 3.51 to 3.68 Å. So the distortion may be that of the defect and its copies together, and a lone one's may differ. A learned potential (PET-OMat) gave DFT its first guess, and found no other low minimum by pushing the atoms around this pair, leaving aside any in which it goes back. Further pairs were relaxed only with that potential, which puts In–Pt (2.84 Å) and Pt–Sc (2.84 Å) higher, though it can misrank them.", "The remaining notes are on the crystal's structure and ground state.", "The crystal lies 12 meV per atom above another structure of this formula, one from our own calculations in space group Pmma."]}, "run_times": {"this_property": ["The learned potential PET-OMat, relaxations of a supercell with an antisite pair (48 atoms, 3 defect positions): 22 s on 16 vCPUs (AMD EPYC).", "r²SCAN relaxation in a fixed cell, 2 runs (48 atoms, 18 k-points): 44 s (5 steps) and 59 s (6 steps) on 16 vCPUs (AMD EPYC).", "r²SCAN single point, 5 runs: from 26 s (4 atoms, 2,304 k-points) to 2.3 min (48 atoms, 192 k-points) on 16 vCPUs (AMD EPYC), summing to 7.0 min.", "r²SCAN single point (4 atoms, 6×6×6 k-mesh): 5 s on 4 vCPUs (AMD EPYC).", "Together these used 2.4 vCPU-hours.", "Its runs, timed or not, include those on the perfect crystal."]}}